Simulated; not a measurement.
{"formula": "TiFe2", "space_group": "P6_3/mmc", "property": "dilute substitutional solute", "of": {"solute": "Sc"}, "method": {"name": "r²SCAN supercell, relaxed in a fixed cell and corrected for its strain", "program": "dft", "known_error": "In pure non-magnetic metals, plain r²SCAN missed 22 measured heats of solution by 0.13 eV on average and up to 0.5, 32 changes of volume by 0.6 Å³ and up to 3.8, with transition metals' the worst, and 18 bindings with a vacancy by 0.07 eV and up to 0.2, and all three heats at saturation were 0.3 to 0.7 eV too high; no compound was checked; no magnet was checked in this functional."}, "notes": ["One atom of Sc took the place of one of Ti or Fe in a ferrimagnetic supercell of 96 atoms that repeats every 9.7 Å, and the atoms were relaxed in the fixed cell. Each of three unlike sites was calculated.", "An element's sites are numbered in the order in which the structure lists them.", "The remaining notes are on the crystal's structure and ground state.", "A real form can lie above another if it is made at high pressure or temperature. DFT can also misrank two forms, as r²SCAN puts rutile above anatase, and hcp Co above bcc.", "r²SCAN puts the magnetic metals Cr, Fe and Co too low in energy beside many of their compounds, so one that has been made can seem unstable, most of all where that element is among its competing phases.", "r²SCAN can give a metal moments that are too large, or that the real one lacks, and can choose the wrong order."], "values": {"replaces": "Ti", "heat_of_solution_from_its_element_eV": -0.57, "chemical_potential_of_the_replaced_atom_for_that_heat_from_its_element_eV": -0.63, "heat_of_solution_at_saturation_eV": 0.12, "change_of_volume_Å3_per_solute_atom": 4.4, "solute_moment_μB": -0.5}, "structure": {"cell": {"a": 4.844, "c": 7.852}, "sites": [["Ti", "4f", "1/3", "2/3", 0.0604], ["Fe", "2a", 0, 0, 0], ["Fe", "6h", 0.8311, 0.6622, 0.25]], "relaxed_in": "r²SCAN", "starting_structure": "a measured one from the Crystallography Open Database"}, "ground_state": {"method": "r²SCAN", "program": "dft", "energy_above_hull_meV_per_atom": 7, "magnetic_order": "ferrimagnetic"}, "notes_on_the_results": {"notes": ["Its heat of solution on Ti is −0.57 eV, counted from hcp Sc (space group P6_3/mmc, ferromagnetic in r²SCAN, unlike the real metal; the moments lower that metal by about 40 meV per Sc atom), so dissolving it gives off heat. That is for the growth of the host that favours the solute most, with a chemical potential, counted from the element at 0 K, of −0.63 eV for Ti, in equilibrium with elemental Fe. The heat would be 1.42 eV on Fe1 and 1.54 eV on Fe2, in the growth that favours each. So those differences needn't be site preferences. The Sc prefers the site of Ti to that of Fe1 by 2.16 eV where the host is grown poorest in Ti, and the site of Ti to that of Fe1 by 1.64 eV where it is poorest in Fe. At saturation the heat on Ti is 0.12 eV, with chemical potentials, counted from the elements at 0 K, of −0.34 eV for Sc and −0.28 eV for Ti, in equilibrium with solid ScTi₃Fe₈ (structure by analogy). That heat depends on how stable solid ScTi₃Fe₈ really is, for which only a predicted structure was used. The higher the heat at saturation, the less dissolves.", "With the Sc on Ti, relaxing moves the nearest atoms: 12 Fe by 0.02 Å outwards; 4 Ti by 0.02 Å outwards. The Sc stays on the site, and as nearest neighbours has 12 Fe at 2.85 Å and 4 Ti at 2.98 Å. By the cell's stress and the host's bulk modulus, each atom of Sc would swell the crystal by 4.4 Å³, or 33% of a mean atom's volume. The Sc has a moment of 0.51 μB, against the host's. It changes the crystal's net moment by −0.05 μB.", "On Fe1 the Sc would change the volume by +9.1 Å³, has a moment of 0.35 μB against the host's, and has 6 Fe at 2.52 Å and 6 Ti at 2.92 Å. On Fe2 it would change the volume by +10.2 Å³, has a moment of 0.29 μB against the host's, and has 6 Fe at 2.45 to 2.53 Å and 6 Ti at 2.91 to 2.94 Å.", "No site between the atoms was calculated. Each cell was relaxed again after the Sc had been pushed 0.3 Å off its place, so that no symmetry could hold it. That gained no more than 0.02 eV. A lower form may still have been missed. Zero-point motion and the entropy of vibrations are left out.", "The remaining notes are on the crystal's structure and ground state.", "The crystal lies 7 meV per atom above another structure of this formula, one built by analogy in space group Fd-3m."]}, "run_times": {"this_property": ["Choice of a supercell: 2 s on 16 vCPUs (AMD EPYC).", "r²SCAN single point (12 atoms, 1,152 k-points, spin-polarised): 63 s on 4 vCPUs (Intel Xeon 6975P-C).", "r²SCAN single point, 11 runs (spin-polarised): from 19 s (12 atoms, 1,152 k-points) to 18 min (96 atoms, 144 k-points) on 16 vCPUs (Intel Xeon), summing to 57 min.", "r²SCAN relaxation in a fixed cell, 9 runs (96 atoms, 18 k-points, spin-polarised): from 2.0 min (4 steps) to 13 min (5 steps) on 16 vCPUs (Intel Xeon), summing to 66 min.", "Together these used 33 vCPU-hours.", "Its runs, timed or not, include those on the perfect crystal, but not any shared ones behind its elements' energies and its competing phases."]}}